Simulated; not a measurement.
{"formula": "Th5Bi3", "space_group": "P6_3/mcm", "property": "surface energy and work function", "of": {"face": "(1 0 -1 0)", "termination": "Bi, with Th at 0.44 Å beneath it as cut"}, "method": {"name": "r²SCAN+rVV10 on a slab", "program": "dft", "known_error": "In our r²SCAN tests on four faces of Fe and Ni, work functions were 0.25 to 1.0 eV too low, and Fe's mean surface energy matched measurement; other magnets' are untested."}, "notes": ["The slab was started in the crystal's magnetic order, and no other was tried at the face.", "The surface stress is rough: in our test on one face of a metal, it went from 0.8 to 1.9 N/m with the mesh and the thickness.", "The cut breaks 19.5 Th–Bi (3.37 to 3.41 Å) and 13.0 Th–Th (3.95 Å) bonds per nm², for the two new faces together.", "The slab is bare and stoichiometric. A learned potential (PET-OMat) chose its cut and starting positions, from which r²SCAN+rVV10 relaxed it. A reconstruction may have been missed, and no other thickness was tried.", "The values leave out spin–orbit coupling."], "caution": "The crystal's structure or ground state is in some doubt; see the notes after the results.", "structure": {"cell": {"a": 9.525, "c": 6.468}, "sites": [["Th", "4d", "1/3", "2/3", 0], ["Th", "6g", 0.2555, 0, 0.25], ["Bi", "6g", 0.6138, 0, 0.25]], "relaxed_in": "r²SCAN+rVV10", "starting_structure": "a calculated one from the Materials Project", "slab": {"atoms": 32, "thickness_A": 16.5, "surface_cell": {"a": 6.47, "b": 9.53, "gamma": 90.0}}}, "values": {"surface_energy_J_per_m2": 1.07, "work_function_eV": 3.69, "tensile_surface_stress_averaged_over_directions_N_per_m": 2.4, "outer_atoms_move_out_from_slab_middle_A": {"Bi": 0.12}}, "ground_state": {"method": "r²SCAN+rVV10", "program": "dft", "energy_above_hull_meV_per_atom": 78, "magnetic_order": "ferromagnetic", "kind_of_order_is_decided_in_this_method": false}, "notes_on_the_results": {"notes": ["The remaining notes are on the crystal's structure and ground state.", "The magnetic order is undecided, since the lowest states are too close to rank with confidence. DFT often gives a metal weak moments that the real one lacks, so this one's may not be real.", "Spin–orbit coupling takes the ground state's largest spin moment from 0.12 to 0.07 μB."]}, "run_times": {"this_property": ["The learned potential PET-OMat, first guess at the structure, which DFT may not use (16 atoms): 9 s on 4 vCPUs (Intel Xeon).", "The learned potential PET-OMat, screening and relaxations of candidate slabs, 4 runs (at most 96 atoms): from 38 s (1 face) to 4.8 min (11 faces) on 16 vCPUs, summing to 8.7 min.", "r²SCAN+rVV10 relaxation in a fixed cell, 5 runs (spin-polarised, cell with vacuum): from 2.3 min (32 atoms, 16 k-points, 6 steps) to 37 min (48 atoms, 16 k-points, 10 steps) on 16 vCPUs, summing to 69 min.", "r²SCAN+rVV10 single point, 11 runs (spin-polarised): from 43 s (16 atoms, 396 k-points) to 29 min (48 atoms, 30 k-points, cell with vacuum) on 16 vCPUs, summing to 84 min.", "Together these used 43 vCPU-hours.", "These runs were for 5 cuts of its faces together."]}}